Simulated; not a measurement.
{"step": "Al(N(CH3)2)3* → Al(N(CH3)2)2* + N(CH3)2*", "covered_by": "(EtCp)*, 3 in the cell, or 1.9 a nm²", "abbreviations": {"EtCp": "ethylcyclopentadienyl, C7H9"}, "face": "RuAl(100)", "about": "Part of a network of reactions for the thermal atomic layer deposition of RuAl on itself. The slab was cut from the crystal at rev-vdW-DF2's lattice (a = 2.993 Å), and is 8.8 Å thick, with its lowest 57% of atoms held and Al outermost. In rev-vdW-DF2 it had the lowest surface energy of 8 endings of 5 low-index faces that aren't polar, each in its smallest cell, at chemical potentials midway between those of the film's equilibria with its two neighbouring solids. In rev-vdW-DF2's tests of this slab with Cl, CO and an adatom, a finer k-mesh than the energies' moved an energy of adsorption by up to 0.02 eV (0.9%), a wider cell (where the site was the same) by 0.02 eV (0.9%), and more held layers by 0.02 eV (1.2%), where the percentages are of those energies' mean size.", "method": "Plane-wave PAW DFT in our DFT code. rev-vdW-DF2 made the structures and vibrations, from starts that learned potentials proposed, and r²SCAN+rVV10, optB88-vdW and RPBE are single points on those structures. optB88-vdW is close kin to rev-vdW-DF2, so their agreement shows little. RPBE has no dispersion, so it binds large fragments too weakly, to the slab and to each other. A star marks what is adsorbed. Energies are electronic, with no zero-point energy unless they say so. PET-MAD ran with D3 dispersion. The slab is Al72Ru54, with its lowest 72 atoms held, in a cell of 1.61 nm² by 27.5 Å, with a dipole correction. Its k-mesh is 2×2 shifted for structures and 3×3 for energies, which are extrapolated from a Gaussian smearing of 0.2 eV. Each energy had a search for lower electronic states. rev-vdW-DF2's also tested for a magnet, and the other methods have spin only where it found one. In a bond or a structure the slab's atoms are marked (s) and the layer's (l), and z is from the slab's highest atom under the layer alone. Atoms count as bonded within 1.22 times the sum of their covalent radii plus 0.1 Å, and hollows of different stacking aren't told apart. Wavenumbers are with the slab held still, so by the reduced mass the stretch of a bond to one of its atoms is too low, by up to about half where that atom is much the lighter. The layer is held still too, so the stretch of a heavy atom's bond to one of its light atoms can be several times too low. The layer's copies are spectators, and whatever the equation names is added to them. Every structure has that same count, which stay whole on the slab but are arranged anew, and its energy is taken against the layer alone, as its own search arranged it, which needn't be the lowest way. What is added can squeeze the spectators into the rest of a small cell, which can cost more than on a wide face at this coverage. Only a metal atom that is added, bare or in a complex, may bond to spectators, and not if one of its ligands is their like. Any other bond to one counts as another species, and so as another step. Whether such a layer would form, or last at a process's temperature, isn't tested here. Each reactant and product is at its lowest found, in a cell of its own with the whole layer. But Al(N(CH3)2)3* was sought by landing the free molecule, so a lower form may lie behind a barrier. A path may pass through such a form, and the values still count from the given one.", "the_layer_alone_in_rev-vdW-DF2": {"copies_by_their_bonds": {"C to 1 Al": 3}}, "search": "The learned potential PET-MAD began 18 scans and 40 guesses with the bonds half made, tried tops in 80 further arrangements of the spectators, and refined the lowest. DFT tried 2 of its lowest paths, and a lower one may exist. Moves between sites, of the spectators too, are taken to be faster than the step.", "known_errors": ["Against 15 barriers of small molecules on Ru, Rh, Ir and NiAl, derived from measurements (three are those of functionals that match molecular beams, one of them RPBE), the mean absolute error was 0.41 eV (46% of the mean size) in rev-vdW-DF2, 0.50 (55%) in r²SCAN+rVV10, 0.35 (39%) in optB88-vdW and 0.16 (18%) in RPBE. On average rev-vdW-DF2 put the 7 from the gas 0.56 eV (77%) too low, the 5 splittings on the surface 0.29 eV (31%) too low and the 3 recombinations 0.28 eV (22%) too high. In rev-vdW-DF2, 29 differences between them of over 0.2 eV (0.87 on average) were 58% off, and 86% had the right sign. So rev-vdW-DF2 missed our pass mark (0.2 eV and 25%, with differences under 50% off and 85% right in sign). RPBE met it. Trends between faces are barely tested. No measured case had a halogen, a precursor or a large ligand, or was on Mo or a silicide.", "In all 26 whole reactions that were checked against tabulated enthalpies (of metal halides, carbonyls and RuO₄), all four methods put the way from the gaseous precursor to the film too far uphill, by a mean 1.6 to 1.9 eV a molecule (47% to 57% of the mean size). Their spread doesn't show this error, and how it's shared among the steps is unknown.", "That check is of clean faces. Among spectators only two values were checked, water's binding among O on Ru and CO's barrier to burning among O on Rh (with 0.44 of a layer, against the measured 0.5), and the mean absolute error was 0.18 eV (20% of the mean size) in rev-vdW-DF2, 0.33 (37%) in r²SCAN+rVV10, 0.18 (21%) in optB88-vdW and 0.27 (30%) in RPBE. These are too few for a pass.", "A lower arrangement may exist. A fragment that is no step's reactant has seldom had such a start.", "Of 161 random states and tops on covered faces, a search twice as long from another seed found one lower by over 0.1 eV for 29 (18%), by 1.12 eV at most, and only a higher one for 25. It found one for 1 of the 2 that had none.", "In 14 random cases with no spin in the narrower cells, VASP's r²SCAN+rVV10 gave the saddles' heights over their two ends within 0.008 eV of this program's on average (1.0% of their mean size), and 0.04 eV at worst."], "outcome": "The top is a saddle that was converged on DFT's forces, with a negative curvature along its mode. DFT relaxations from its two sides gave the structures before and after it. Those could stop at 0.05 eV/Å, so either may be a shelf and no true minimum.", "top_above_the_reactants_eV": {"covered": {"rev-vdW-DF2": 0.85, "r²SCAN+rVV10": 1.01, "optB88-vdW": 0.82, "RPBE": 0.67, "range": "0.34 eV, 41% of their mean size (0.19 eV without RPBE)"}, "clean": {"rev-vdW-DF2": 0.8, "r²SCAN+rVV10": 0.93, "optB88-vdW": 0.78, "RPBE": 0.64}}, "top_above_the_free_molecule_eV": {"covered": {"rev-vdW-DF2": -1.36, "r²SCAN+rVV10": -1.32, "optB88-vdW": -1.63, "RPBE": 1.53, "range": "3.16 eV, 216% of their mean size (0.31 eV without RPBE)", "signs": "differ, but only by RPBE's"}, "clean": {"rev-vdW-DF2": -2.16, "r²SCAN+rVV10": -2.19, "optB88-vdW": -2.27, "RPBE": -0.51}}, "rise_of_the_top_from_the_clean_face_eV": {"rev-vdW-DF2": 0.8, "r²SCAN+rVV10": 0.87, "optB88-vdW": 0.64, "RPBE": 2.04, "range": "1.40 eV, 129% of their mean size (0.23 eV without RPBE)", "signs": "agree"}, "entrance": {"about": "A rough estimate of what it costs to get through the layer. PET-MAD pressed the molecule through the layer onto the slab and lifted it off in several ways, and DFT relaxed only the highest point of the lowest one or two, with the height of its centre held and springs that keep its bonds from stretching far, which can raise it. A point whose layer then moved by over 0.8 Å is passed over, so the easiest way in may be lower. It lay 6.1 Å from the slab. That is no saddle, it includes any rearranging of the layer, and the factor has no entropy. The layer moved by up to 0.8 Å in that relaxation, so a point further in may lie higher.", "above_the_free_molecule_eV": {"rev-vdW-DF2": 0.28, "r²SCAN+rVV10": 0.66, "optB88-vdW": 0.12, "RPBE": 0.9, "range": "0.78 eV, 159% of their mean size (0.54 eV without RPBE)", "signs": "agree"}, "°C": [200, 300, 400], "log10_Boltzmann_factor": {"rev-vdW-DF2": [-3.0, -2.5, -2.1], "r²SCAN+rVV10": [-7.0, -5.8, -4.9], "optB88-vdW": [-1.3, -1.1, -0.9], "RPBE": [-9.6, -8.0, -6.8], "range": [8.3, 6.9, 5.9], "range_without_RPBE": [5.7, 4.7, 4.0]}}, "rates": {"about": "By transition-state theory, at kT/h over the highest in free energy of the top and the two sides, with no tunnelling, diffusion or count of equivalent paths. Where two fragments meet, a constant is per site, and is to be multiplied by both coverages. The adsorbate's atoms vibrate harmonically on a rigid slab, with imaginary modes and those under 50 cm⁻¹ raised to that, which understates the entropy of what is loosely bound. They leave out the layer's own vibrations and the entropy of its arrangements. The products apart have no energy here, so no rise to them is counted.", "°C": [200, 300, 400], "forward": {"rev-vdW-DF2_zero_point_change_to_the_top_eV": -0.04, "rev-vdW-DF2_prefactor_over_the_top_at_300_°C_per_s": "1.2e+13", "log10_rate_constant_per_s": {"rev-vdW-DF2": [4.4, 6.0, 7.1], "r²SCAN+rVV10": [2.7, 4.6, 5.9], "optB88-vdW": [4.7, 6.2, 7.3], "RPBE": [6.3, 7.6, 8.4], "range": [3.6, 3.0, 2.5], "range_without_RPBE": [2.0, 1.6, 1.4]}}, "from_the_gas": {"about": "Of an ideal gas that is trapped at every collision, and then either leaves or takes this step, on 15 sites a nm². It assumes a free way to where the path begins, which may be a ready hole in the layer, so the real chance may be orders of magnitude lower, as by the entrance's factor.", "collisions_per_site_and_s_at_10_Pa": [6400.0, 5800.0, 5400.0], "log10_chance_per_collision_if_the_way_in_is_free": {"rev-vdW-DF2": [0.0, 0.0, 0.0], "r²SCAN+rVV10": [0.0, 0.0, 0.0], "optB88-vdW": [0.0, 0.0, 0.0], "RPBE": [-25.4, -22.4, -20.2], "range": [25.4, 22.4, 20.2], "range_without_RPBE": [0.0, 0.0, 0.0]}}}, "in_rev-vdW-DF2": {"apart": {"Al(N(CH3)2)3*": "Al to 4 Al and 1 Ru; N to 1 Al (×2)"}, "along_the_path": {"before": {"eV_against_the_top_on_the_structures_mesh": -0.84, "parting_Al1–N6_Å": 2.01, "bonded": "Al to 4 Al and 1 Ru; N to 1 Al (×2)"}, "top": {"eV_against_the_top_on_the_structures_mesh": 0.0, "parting_Al1–N6_Å": 3.2, "bonded": "Al to 4 Al and 1 Ru; N to 1 Al (×2)"}, "after": {"eV_against_the_top_on_the_structures_mesh": -0.18, "parting_Al1–N6_Å": 3.69, "bonded": "Al to 4 Al and 1 Ru; N to 2 Al; N to 1 Al"}}, "at_the_top": {"bonds_to_the_slab_Å": {"Al1–Ru(s)": [2.47], "Al1–Al(s)": [2.69, 2.79, 2.88, 2.98], "N6–Al(s)": [1.93], "N15–Al(s)": [2.04]}, "own_bonds_Å": {"C2–N6": 1.45, "N6–C7": 1.44, "Al1–N15": 1.95, "C11–N15": 1.47, "N15–C16": 1.47, "Al1–N24": 1.82, "C20–N24": 1.45, "N24–C25": 1.45}, "bader_charge_e": -0.49, "bader_charges_e": {"Al1": 2.02, "C2": 0.34, "N6": -1.38, "C7": 0.34, "C11": 0.3, "N15": -1.5, "C16": 0.29, "C20": 0.34, "N24": -1.38, "C25": 0.35}, "work_function_eV": {"the_layer_alone": 3.45, "with_it": 3.37}, "wavenumbers_cm-1": "124i 92 102 115 129 138 152 165 182 186 202 213 234 241 244 253 263 271 283 291 301 316 342 347 383 399 465 496 525 619 908 957 968 1032 1043 1046 1072 1076 1077 1113 1119 1120 1136 1142 1158 1214 1217 1239 1376 1381 1385 1395 1395 1399 1405 1415 1415 1422 1428 1434 1444 1447 1450 1457 1460 1465 2832 2842 2844 2877 2888 2890 2899 2904 2912 2916 2923 2942 2956 2976 3005 3020 3037 3062", "to_the_nearest_spectators_Å": ["H5–H(l) 1.90", "H14–H(l) 1.99", "H21–H(l) 2.16"], "structure_Å": "Al1 0.00 0.00 1.61; C2 1.77 -2.56 2.73; H3 2.42 -3.36 3.14; H4 1.35 -2.01 3.59; H5 2.41 -1.87 2.16; N6 0.74 -3.10 1.86; C7 -0.09 -3.99 2.63; H8 0.51 -4.79 3.11; H9 -0.84 -4.49 2.00; H10 -0.64 -3.48 3.45; C11 -2.40 1.15 2.74; H12 -3.50 1.23 2.63; H13 -2.17 1.18 3.82; H14 -1.95 2.02 2.26; N15 -1.89 -0.07 2.10; C16 -2.31 -1.26 2.87; H17 -2.15 -2.17 2.27; H18 -1.75 -1.36 3.82; H19 -3.37 -1.19 3.13; C20 2.33 0.71 3.17; H21 2.56 1.63 3.74; H22 2.89 -0.12 3.65; H23 2.75 0.86 2.16; N24 0.91 0.45 3.13; C25 0.42 0.35 4.50; H26 0.93 -0.47 5.05; H27 0.63 1.28 5.05; H28 -0.65 0.16 4.54; Ru(s) 0.11 -0.14 -0.85; Al(s) 0.23 -2.45 0.12; Al(s) 0.17 2.17 -0.13; Al(s) 2.40 -0.10 -0.16; Al(s) -2.21 -0.12 0.09; H(l) 4.21 -1.57 2.66; H(l) -0.56 3.28 2.93; H(l) 2.25 3.40 2.54"}}, "notes": ["In RPBE the reactant lies above the free molecule at this structure, so barriers and rates from that state mean little there."], "run_times": ["a search for a fragment's layers with the learned potential PET-MAD (302 atoms): 15,722 s on 16 vCPUs (Intel Xeon).", "anneals by molecular dynamics, and relaxations with a learned potential, and not DFT (174 atoms): 101 s on one shared H100.", "relaxations with a learned potential, and not DFT (174 atoms): 2 s on one shared H100.", "rev-vdW-DF2 relaxation of a slab in our DFT code, 5 runs (174 atoms): 283 to 1,190 s each on 16 vCPUs (AMD EPYC, Intel Xeon).", "rev-vdW-DF2 single point on a slab in our DFT code, with a search for lower electronic states, 3 runs (174 atoms): 130 to 682 s each on 16 vCPUs (AMD EPYC, Intel Xeon).", "a search for a fragment's poses with the learned potential PET-MAD (154 atoms): 1,726 s on 16 vCPUs (AMD EPYC).", "a search for a step's saddles with the learned potential PET-MAD, 2 runs (154 to 202 atoms): 1,851 to 3,651 s each on 16 vCPUs (AMD EPYC).", "a search for a fragment's poses among spectators with the learned potential PET-MAD (202 atoms): 3,802 s on 16 vCPUs (Intel Xeon).", "rev-vdW-DF2 search for a saddle and its ends in our DFT code, with the learned potential PET-MAD choosing the steps (202 atoms): 1,731 s on 16 vCPUs (AMD EPYC).", "r²SCAN+rVV10 single point on a slab in our DFT code, with a search for lower electronic states (174 atoms): 224 s on 16 vCPUs (AMD EPYC).", "optB88-vdW single point on a slab in our DFT code, with a search for lower electronic states (174 atoms): 99 s on 16 vCPUs (AMD EPYC).", "RPBE single point on a slab in our DFT code, with a search for lower electronic states (174 atoms): 110 s on 16 vCPUs (Intel Xeon).", "rev-vdW-DF2 single point on a slab in our DFT code, with a search for lower electronic states (202 atoms): 159 s on 32 vCPUs (AMD EPYC).", "r²SCAN+rVV10 single point on a slab in our DFT code, with a search for lower electronic states (202 atoms): 143 s on 32 vCPUs (AMD EPYC).", "optB88-vdW single point on a slab in our DFT code, with a search for lower electronic states (202 atoms): 53 s on 32 vCPUs (AMD EPYC).", "RPBE single point on a slab in our DFT code, with a search for lower electronic states (202 atoms): 61 s on 32 vCPUs (Intel Xeon).", "rev-vdW-DF2 force constants of an adsorbate by finite differences in our DFT code, 5 runs (202 atoms): 798 to 1,460 s each on 16 vCPUs (AMD EPYC, Intel Xeon)."]}